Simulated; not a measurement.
{"fragment": "RuH", "formula": "RuH", "face": "RuAl(100)", "about": "Part of a network of reactions for the thermal atomic layer deposition of RuAl on itself. The slab was cut from the crystal at rev-vdW-DF2's lattice (a = 2.993 Å), and is 8.8 Å thick, with its lowest 57% of atoms held and Al outermost. In rev-vdW-DF2 it had the lowest surface energy of 8 endings of 5 low-index faces that aren't polar, each in its smallest cell, at chemical potentials midway between those of the film's equilibria with its two neighbouring solids. In rev-vdW-DF2's tests of this slab with Cl, CO and an adatom, a finer k-mesh than the energies' moved an energy of adsorption by up to 0.02 eV (0.9%), a wider cell (where the site was the same) by 0.02 eV (0.9%), and more held layers by 0.02 eV (1.2%), where the percentages are of those energies' mean size.", "method": "Plane-wave PAW DFT. rev-vdW-DF2 made the structures and vibrations, from starts that learned potentials proposed, and r²SCAN+rVV10, optB88-vdW and RPBE are single points on those structures. optB88-vdW is close kin to rev-vdW-DF2, so their agreement shows little, and RPBE has no dispersion, so it binds large fragments too weakly. A star marks what is adsorbed. Each fragment is alone in its cell on a clean face, where a film that grows is crowded and rough. Energies are electronic, with no zero-point energy unless they say so. The slab is Al48Ru36, with its lowest 48 atoms held, in a cell of 1.07 nm² by 25 Å, with a dipole correction. Its k-mesh is 2×2 shifted for structures and 3×3 for energies, which are extrapolated from a Gaussian smearing of 0.2 eV. Each energy had a search for lower electronic states. rev-vdW-DF2's also tested for a magnet, and the other methods have spin only where it found one. Free molecules and solids were relaxed in rev-vdW-DF2 too, in cells and meshes of their own, and each method has one cutoff for them and the slab. Atoms count as bonded within 1.22 times the sum of their covalent radii plus 0.1 Å, and hollows of different stacking aren't told apart. Wavenumbers are with the slab held still, so by the reduced mass the stretch of a bond to one of its atoms is too low, by up to about half where that atom is much the lighter.", "search": "The learned potential PET-MAD relaxed 32 starts, which were made by docking it at random sites. It then tried 16 changes to the lowest. Another learned potential relaxed 48 more starts. DFT relaxed 4 of the proposed structures.", "known_errors": ["Against 9 binding energies of H, O and small molecules on Ru, Rh and Ir, derived from measurements, the mean absolute error was 0.33 eV (29% of the mean size) in rev-vdW-DF2, 0.49 (43%) in r²SCAN+rVV10, 0.33 (29%) in optB88-vdW and 0.29 (25%) in RPBE. In rev-vdW-DF2, all of them were too strong. RPBE's error is mostly that of NH₃ and two alkanes, which it binds too weakly or not at all. In rev-vdW-DF2, 7 differences between them of over 0.2 eV (0.61 on average) were 25% off, and 100% had the right sign. So rev-vdW-DF2 missed our pass mark (0.2 eV and 25%, with differences under 50% off and 85% right in sign). Trends between faces are barely tested. No measured case had a halogen, a precursor or a large ligand, or was on Mo or a compound.", "In all 26 whole reactions that were checked against tabulated enthalpies (of metal halides, carbonyls and RuO₄), all four methods put the way from the gaseous precursor to the film too far uphill, by a mean 1.6 to 1.9 eV a molecule (47% to 57% of the mean size). Their spread doesn't show this error, and how it's shared among the steps is unknown.", "A random 75 early fragments were searched again, about three times as hard and from another seed. In rev-vdW-DF2 that found a state over 0.1 eV lower (3% of a mean formation energy) in 6 of them, by at most 0.8 eV. The larger ones among them had had about 50 to 65 starts on PET-MAD, where later ones have 112."], "formation_energy_eV": {"reaction": "Ru(solid) + 0.5 H2(g) → RuH*", "rev-vdW-DF2": 1.1, "r²SCAN+rVV10": 1.24, "optB88-vdW": 0.98, "RPBE": 0.79, "range": "0.45 eV, 44% of their mean size (0.26 eV without RPBE)", "signs": "agree"}, "in_rev-vdW-DF2": {"bonded": "Ru to 4 Al and 1 Ru", "bonds_to_the_slab_Å": {"Ru1–Al(s)": [2.46, 2.46, 2.53, 2.53], "Ru1–Ru(s)": [2.96]}, "own_bonds_Å": {"Ru1–H2": 1.64}, "bader_charge_e": -1.93, "bader_charges_e": {"Ru1": -1.61, "H2": -0.32}, "work_function_eV": {"clean": 3.36, "with_it": 3.68}, "d_band_centre_of_the_bonded_atoms_when_clean_eV": -1.24, "largest_move_of_a_slab_atom_Å": 0.18, "wavenumbers_cm-1": "86 118 175 368 437 1785", "poses_and_their_eV_above_it_on_the_structures_mesh": [["Ru to 4 Al and 1 Ru", 0.0], ["Ru to 4 Al and 1 Ru", 0.03]], "structure_Å": "Ru1 0.00 0.00 1.53; H2 0.89 1.33 1.88; Ru(s) 0.08 0.12 -1.43; Al(s) -0.31 2.07 0.12; Al(s) 2.03 0.51 0.12; Al(s) -1.99 -0.20 0.09; Al(s) 0.58 -1.91 0.09"}, "run_times": ["a search for a fragment's poses with the learned potential PET-MAD (86 atoms): 172 s on 16 vCPUs (Intel Xeon).", "relaxations with a learned potential, and not DFT (86 atoms): 5 s on one shared H100.", "rev-vdW-DF2 relaxation of a slab, 5 runs (84 to 86 atoms): 28 to 428 s each on 16 vCPUs (AMD EPYC, Intel Xeon).", "rev-vdW-DF2 single point on a slab, with a search for lower electronic states, 3 runs (84 to 86 atoms): 19 to 194 s each on 16 vCPUs (AMD EPYC).", "r²SCAN+rVV10 single point on a slab, with a search for lower electronic states, 2 runs (84 to 86 atoms): 89 to 90 s each on 16 vCPUs (AMD EPYC).", "optB88-vdW single point on a slab, with a search for lower electronic states, 2 runs (84 to 86 atoms): 39 to 42 s each on 16 vCPUs (AMD EPYC).", "RPBE single point on a slab, with a search for lower electronic states, 2 runs (84 to 86 atoms): 21 to 37 s each on 16 vCPUs (AMD EPYC, Intel Xeon).", "rev-vdW-DF2 force constants of an adsorbate by finite differences in the DFT code (86 atoms): 127 s on 16 vCPUs (AMD EPYC)."]}